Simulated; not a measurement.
{"formula": "Li4RhSiO6", "space_group": "C2", "property": "orbital make-up of the electronic states", "method": {"name": "r²SCAN, with Löwdin's projections of the states", "program": "our DFT code", "known_error": "In our tests on 61 crystals, our DFT code and VASP agreed within 0.05 eV on a centre and 1 point on a share nine times in ten, but another choice of orbitals often changes a share by 10 to 60% of itself, and typically moves a centre by 0.1 eV, or by 0.3 for an early metal's d and 0.7 for a metal's p."}, "notes": ["Our DFT code projects the states on free atoms' orbitals, made orthogonal by Löwdin's method, and our own script averages over energy, so counts and shares are approximate.", "A shell's centre is the mean energy of the middle 80% of its filled states, over all its element's atoms, and its marks are the means around their 10% and 90% points. Its count includes its share of the bonds, so a formally empty shell has one too.", "What a shell has below the lowest energy that is counted, as in the 2s bands of N, O and F, is left out, so its count can be short.", "Energies are from the valence-band top, and states are counted down to −12 eV. A shell may have gaps between its marks, so its centre is a mean and needn't be a level. Weight in a distant band can pull a mark far out, and the centre too.", "The shares of the highest filled and the lowest empty state are means over any states that are degenerate with them. Those within 0.3 eV can differ, since a flatter band nearby can outweigh that state.", "The rest of the states lies in shells that aren't named, such as most elements' outer s, or in no orbital, as between the atoms. Most metals' empty p shells aren't projected on, so their neighbours' counts and shares take in part of that weight.", "The remaining notes are on the crystal's structure and ground state.", "r²SCAN can choose the wrong magnetic order, or give one to a crystal that really has none."], "caution": "The crystal's structure or ground state is in some doubt; see the notes after the results.", "structure": {"cell": {"a": 4.986, "b": 8.512, "c": 4.993, "beta": 110.18}, "sites": [["Li", "2a", 0, 0, 0], ["Li", "2a", 0, 0.3207, 0], ["Li", "2a", 0, 0.6649, 0], ["Li", "2b", 0, 0.1678, 0.5], ["Rh", "2b", 0, 0.8346, 0.5], ["Si", "2b", 0, 0.496, 0.5], ["O", "4c", 0.2166, 0.6492, 0.7206], ["O", "4c", 0.2235, 0.4898, 0.2819], ["O", "4c", 0.2299, 0.3504, 0.7239]], "relaxed_in": "r²SCAN", "starting_structure": "a calculated one from the Open Quantum Materials Database"}, "values": {"filled_shells": {"Rh 4d": {"electrons_per_atom": 7.0, "centre_eV": -3.39, "lower_mark_eV": -6.7, "upper_mark_eV": -0.4}, "Si 3p": {"electrons_per_atom": 0.8, "centre_eV": -5.89, "lower_mark_eV": -6.9, "upper_mark_eV": -3.0}, "O 2p": {"electrons_per_atom": 5.1, "centre_eV": -3.78, "lower_mark_eV": -6.7, "upper_mark_eV": -1.6}}, "shares_within_0.3_eV_of_the_valence_band_top_percent": {"Rh 4d": 52, "O 2p": 45, "Si 3p": 1, "the rest": 2}, "shares_within_0.3_eV_of_the_conduction_band_bottom_percent": {"Rh 4d": 58, "O 2p": 39, "Si 3p": 1, "the rest": 2}, "shares_of_the_highest_filled_state_percent": {"O 2p": 51, "Rh 4d": 47, "Si 3p": 1, "the rest": 1}, "shares_of_the_lowest_empty_state_percent": {"Rh 4d": 61, "O 2p": 34, "the rest": 5}, "other_spins_edge_below_the_valence_band_top_eV": 0.26, "other_spins_edge_above_the_conduction_band_bottom_eV": 2.52, "top_and_bottom_have_opposite_spins": false}, "ground_state": {"method": "r²SCAN", "program": "our DFT code", "energy_above_hull_meV_per_atom": 47, "magnetic_order": "ferromagnetic", "kind_of_order_is_decided_in_this_method": false}, "notes_on_the_results": {"notes": ["The remaining notes are on the crystal's structure and ground state.", "The magnetic order is undecided, since the lowest states are too close to rank with confidence.", "The gap depends on the order: in r²SCAN and on the same k-points, another state, with opposed spins and no net moment, has a gap of 0.27 eV.", "Without a U, the gap in r²SCAN of a compound with moments on an open d shell can be several times too narrow.", "The ground state leaves out spin–orbit coupling, which is strong on Rh, and can change or remove the moments, and with them the order and any gap."]}, "run_times": {"this_property": ["Our DFT code, r²SCAN single point with density of states (12 atoms, 648 k-points, 2,352-point k-mesh for the density of states, spin-polarised): 2.1 min on 16 vCPUs (Intel Xeon)."]}}